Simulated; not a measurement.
{"formula": "ZnF2", "space_group": "P4_2/mnm", "property": "the elastic constants, and the bulk, shear and Young's moduli", "method": {"name": "small strains, starting from the crystal as relaxed in PBEsol", "program": "our DFT code", "run_in": "PBEsol", "as_run": ["Our DFT code strained the relaxed crystal, in PBEsol."], "in_general": "The cell is strained slightly along each independent direction, its atoms are relaxed, and the elastic constants are read from the stresses, in the ground state's own method and magnetic order. The moduli are Hill's means for a dense polycrystal at 0 K. They say how a perfect crystal gives at first, and nothing of when it yields or breaks. Our DFT code, VASP or ABINIT gives the forces and stresses, and our own scripts fit the constants to them. Outside our DFT code they also relax the atoms, and they correct VASP's stress for its cutoff."}, "notes": ["Our DFT code strained the relaxed crystal, in PBEsol."], "caution": "Some of these results are doubtful; see the notes after them.", "structure": {"cell": {"a": 4.718, "c": 3.128}, "sites": [["Zn", "2a", 0, 0, 0], ["F", "4f", 0.3039, 0.3039, 0]], "relaxed_in": "PBEsol", "starting_structure": "a measured one from the Crystallography Open Database"}, "values": {"bulk_modulus_in_GPa": 110, "shear_modulus_in_GPa": 36, "Young's_modulus_in_GPa": 97}, "notes_on_the_results": {"notes": ["Elastic constants in GPa (atoms relaxed under strains of about 1%, x along a and y in the plane of a and b): C₁₁ = 125, C₁₂ = 95.9, C₁₃ = 93.7, C₃₃ = 198, C₄₄ = 34.5, C₆₆ = 81.3.", "A polycrystal, by Hill's mean: bulk modulus 110 GPa, shear modulus 35.7 GPa, Young's modulus 96.6 GPa, Poisson's ratio 0.35. The crystal is so anisotropic that the mean is only a rough guide, since Reuss's and Voigt's bounds put the shear modulus between 30.3 and 41.1 GPa."]}, "run_times": {"this_calculation": ["Our DFT code, PBEsol relaxation in a fixed cell for the elastic constants, 5 runs (6 atoms, 250 k-points): from 4 s (3 steps) to 8 s (5 steps) on 4 vCPUs, summing to 28 s."]}}